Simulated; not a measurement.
{"formula": "MnRuRhSn", "space_group": "F-43m", "property": "orbital make-up of the electronic states", "method": {"name": "r²SCAN, with Löwdin's projections of the states", "program": "our DFT code", "known_error": "In our tests on 61 crystals, our DFT code and VASP agreed within 0.05 eV on a centre and 1 point on a share nine times in ten, but another choice of orbitals often changes a share by 10 to 60% of itself, and typically moves a centre by 0.1 eV, or by 0.3 for an early metal's d and 0.7 for a metal's p."}, "notes": ["Our DFT code projects the states on free atoms' orbitals, made orthogonal by Löwdin's method, and our own script averages over energy, so counts and shares are approximate.", "A shell's centre is the mean energy of the middle 80% of its filled states, over all its element's atoms, and its marks are the means around their 10% and 90% points. Its count includes its share of the bonds, so a formally empty shell has one too.", "Energies are from the Fermi level, and states are counted down to −12 eV, or −17 for Sn 5s and Sn 5p. A shell may have gaps between its marks, so its centre is a mean and needn't be a level. Weight in a distant band can pull a mark far out, and the centre too.", "Densities of states are of both spins, and are converged to about 5%, except beside narrow peaks and in dips. Those at the Fermi level are averaged over about 0.1 eV, so beside a steep edge they take in its tail.", "The rest of the states lies in shells that aren't named, such as most elements' outer s, or in no orbital, as between the atoms. Most metals' empty p shells aren't projected on, so their neighbours' counts and shares take in part of that weight.", "These states are calculated without spin–orbit coupling, which would split Sn 5p.", "The remaining notes are on the crystal's structure and ground state.", "r²SCAN can give a metal moments that are too large, or that the real one lacks, and can choose the wrong order."], "caution": "The crystal's structure or ground state is in some doubt; see the notes after the results.", "values": {"filled_shells": {"Mn 3d": {"electrons_per_atom": 5.5, "centre_eV": -2.98, "lower_mark_eV": -4.6, "upper_mark_eV": -1.2}, "Ru 4d": {"electrons_per_atom": 7.7, "centre_eV": -2.27, "lower_mark_eV": -4.7, "upper_mark_eV": -0.7}, "Rh 4d": {"electrons_per_atom": 8.5, "centre_eV": -2.85, "lower_mark_eV": -4.9, "upper_mark_eV": -1.1}, "Sn 5s": {"electrons_per_atom": 1.3, "centre_eV": -8.69, "lower_mark_eV": -9.8, "upper_mark_eV": -3.9}, "Sn 5p": {"electrons_per_atom": 2.8, "centre_eV": -4.26, "lower_mark_eV": -6.0, "upper_mark_eV": -1.6}}, "states_at_the_fermi_level_per_eV_per_atom": 0.52, "mean_states_per_eV_per_atom_in_ranges_from_the_fermi_level": {"−1.5 to 0 eV": 0.8, "−0.3 to 0 eV": 0.55, "0 to 0.3 eV": 0.4, "0 to 1.5 eV": 0.49}, "shares_at_the_fermi_level_percent": {"Ru 4d": 46, "Rh 4d": 27, "Mn 3d": 15, "Sn 5p": 6, "Sn 5s": 1, "the rest": 6}, "states_at_the_fermi_level_per_eV_per_atom_of_its_element": {"Mn 3d": 0.31, "Ru 4d": 0.96, "Rh 4d": 0.55, "Sn 5s": 0.02, "Sn 5p": 0.12}}, "structure": {"cell": {"a": 6.235}, "sites": [["Mn", "4a", 0, 0, 0], ["Ru", "4c", 0.25, 0.25, 0.25], ["Rh", "4d", 0.75, 0.75, 0.75], ["Sn", "4b", 0.5, 0.5, 0.5]], "relaxed_in": "r²SCAN", "starting_structure": "a calculated one from the Alexandria database"}, "ground_state": {"method": "r²SCAN", "program": "our DFT code", "energy_above_hull_meV_per_atom": 11, "magnetic_order": "antiferromagnetic"}, "notes_on_the_results": {"notes": ["Within 1.5 eV of the Fermi level the density of states, per eV and atom and averaged over about 0.1 eV, is highest (1.52) at the lower end of that range. Within 1.5 eV of the Fermi level it is lowest (0.25) at +0.45 eV.", "The remaining notes are on the crystal's structure and ground state.", "In its magnetic order, a distortion shifts atoms by up to 0.01 Å, which is averaged out in the structure that is given."]}, "run_times": {"this_property": ["Our DFT code, r²SCAN single point with density of states (8 atoms, 10×10×10 k-mesh, 18×18×18 k-mesh for the density of states, spin-polarised): 68 s on 16 vCPUs (AMD EPYC)."]}}